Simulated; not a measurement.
{"formula": "BaAcBiO4", "space_group": "Imma", "property": "relaxed structure and formation energy", "method": {"name": "r²SCAN", "program": "dft", "known_error": "On oxides and halides in our tests, it missed measured formation enthalpies by 0.07 eV per atom and volumes by 1% on average."}, "notes": ["A learned potential took the relaxation's first steps, and DFT finished it. No distortion of lower symmetry was looked for, except any that an order of spins or orbitals brings, so the crystal may be unstable against one.", "The values with spin–orbit coupling rest on a further run, with no atom moved. All the others leave it out. In our tests on four compounds of Pb, formation energies lay 0.12 eV per atom below measured enthalpies on average without the coupling, and 0.03 below with it.", "The hull is built from a list of measured and predicted phases of these elements, in the same method. Most of those were relaxed by a learned potential and then loosely by DFT, which in a few left the potential's cell as it was.", "Without spin–orbit coupling, which lowers free atoms of Tl, Pb, Bi and Po, the cohesive energy is too high.", "A label such as O1 counts that element's sites, in the structure's order.", "The formation energy is relative to bcc Ba, rhombohedral Bi, fcc Ac and O₂ molecules.", "Our list of phases has no other structure of this formula, so none was compared.", "Actinium has no stable isotope, so this crystal is radioactive.", "With spin–orbit coupling a gap in r²SCAN is usually too narrow, so it needn't be nearer the real one than the gap without."], "values": {"formation_energy_eV_per_atom": -2.502, "energy_above_hull_meV_per_atom": 128, "cohesive_energy_eV_per_atom": 5.25, "band_gap_eV": 2.4, "gap_is_direct": false, "least_direct_gap_eV": 2.72, "density_g_per_cm3": 7.25, "volume_Å3_per_atom": 20.86, "magnetic_order": "none", "formation_energy_with_spin_orbit_eV_per_atom": -2.433, "band_gap_with_spin_orbit_eV": 2.1, "least_direct_gap_with_spin_orbit_eV": 2.39, "dimensions_of_bonding": 3, "is_polar": false, "nearest_neighbours_Å": {"Bi–O": 2.41, "Ac–O": 2.51, "Ba–O": 2.53}, "neighbours": {"Ba": "4 O (2 at 2.53 and 2 at 2.63 Å) [BaO₄ tetrahedron, angles 108 to 115°]", "Bi": "6 O (2 at 2.41 and 4 at 2.45 Å) [BiO₆ octahedron, angles 83 to 97°]", "Ac": "6 O (4 at 2.51 and 2 at 2.52 Å) [AcO₆ octahedron, angles 80 to 100°]", "O1": "2 Bi at 2.45 Å, 1 Ac at 2.52 Å and 1 Ba at 2.63 Å", "O2": "1 Bi at 2.41 Å, 2 Ac at 2.51 Å and 1 Ba at 2.53 Å"}, "shortest_distances_of_other_pairs_Å": {"Bi–Bi": 3.65, "Bi–Ac": 3.72, "Ac–Ac": 3.84}, "lowest_mixture_of_other_formulas": [{"formula": "Ba2Bi2O5", "space_group": "P2_1/c", "share_of_atoms": 0.643, "formation_energy_eV_per_atom": -2.091, "structure_is_from": "the Materials Project"}, {"formula": "Ac2O3", "space_group": "P-3m1", "share_of_atoms": 0.357, "formation_energy_eV_per_atom": -3.6, "structure_is_from": "the Materials Project"}], "energy_above_that_mixture_meV_per_atom": 128}, "structure": {"cell": {"a": 7.298, "b": 7.679, "c": 10.423}, "sites": [["Ba", "4e", 0, 0.25, 0.624], ["Bi", "4c", 0.25, 0.25, 0.25], ["Ac", "4a", 0, 0, 0], ["O", "8h", 0, 0.038, 0.2402], ["O", "8i", 0.2201, 0.25, 0.0196]], "relaxed_in": "r²SCAN", "before_relaxation": {"source": "a calculated one from the Alexandria database", "space_group": "Imma", "cell": {"a": 7.364, "b": 7.717, "c": 10.5}, "sites": [["Ba", "4e", 0, 0.25, 0.6238], ["Bi", "4c", 0.25, 0.25, 0.25], ["Ac", "4a", 0, 0, 0], ["O", "8h", 0, 0.0372, 0.2392], ["O", "8i", 0.2185, 0.25, 0.0192]]}}, "notes_on_the_results": {"notes": ["Through its 4 O, Ba shares corners with 6 Bi and 6 Ac. Through its 6 O, Bi shares edges with 2 Bi and 4 Ac, and corners with 6 Ba. Through its 6 O, Ac shares edges with 4 Bi and 2 Ac, and corners with 6 Ba.", "No moments survive from a start with parallel spins.", "The band gap is indirect, from the zone-boundary point k = (0.5, 0, 0.5) to the zone-boundary point k = (0, 0.5, 0.5). The least direct gap lies at the zone-boundary point k = (0, 0.5, 0.5). Here k is in the reciprocal axes of the conventional cell.", "Without spin–orbit coupling, a wide gap in r²SCAN of an oxide of Bi is typically within about 10% of the measured edge of absorption."]}, "run_times": {"relaxation_and_ground_state": ["The learned potential PET-MAD, first guess at the structure, which DFT may not use (14 atoms): 15 s on 4 vCPUs (AMD EPYC).", "r²SCAN single point, 3 runs (14 atoms): from 11 s (3×3×3 k-mesh) to 47 s (3×3×3 k-mesh, spin-polarised) on 4 vCPUs (Intel Xeon), summing to 84 s.", "r²SCAN relaxation (14 atoms, 3×3×3 k-mesh, 6 steps): 75 s on 4 vCPUs (Intel Xeon).", "r²SCAN single point with band energies (14 atoms, 45 k-points, bands at 56 k-points): 10 s on 16 vCPUs (Intel Xeon).", "r²SCAN single point with band energies (14 atoms, 45 k-points, bands at 31 k-points): 25 s on 4 vCPUs (Intel Xeon).", "r²SCAN+SOC single point with band energies, 2 runs (14 atoms, 3×3×3 k-mesh): 58 s (bands at 10 k-points) and 6.8 min (with a search for the band edges over many further k-points) on 16 vCPUs (Intel Xeon).", "Together these used 2.3 vCPU-hours."]}}